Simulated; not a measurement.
{"formula": "CuPtF6", "space_group": "P-1", "property": "surface energy and band edges", "of": {"face": "(1 1 2)", "termination": "half a plane of F, with 2 F at 1.25 Å and CuPt at 1.79 Å beneath it as cut"}, "method": {"name": "r²SCAN on a slab, with HSE06 for the band edges that are marked so", "program": "dft"}, "notes": ["The cut leaves half of one plane on each side, and a face that ends in a whole plane can have very different values.", "The cut breaks 7.4 Cu–F (1.91 to 2.06 Å) bonds per nm², for the two new faces together.", "The slab is bare and stoichiometric. A learned potential (PET-OMat) chose its cut and starting positions, from which r²SCAN relaxed it, with its middle held.", "The values leave out spin–orbit coupling.", "The remaining notes are on the crystal's structure and ground state.", "r²SCAN can choose the wrong magnetic order, or give one to a crystal that really has none."], "caution": "Some of these results are doubtful; see the notes after them.", "values": {"surface_energy_J_per_m2": null, "ionisation_energy_eV": null, "electron_affinity_eV": null}, "structure": {"cell": {"a": 4.939, "b": 4.906, "c": 9.615, "alpha": 75.77, "beta": 75.9, "gamma": 60.15}, "sites": [["Cu", "1a", 0, 0, 0], ["Cu", "1h", 0.5, 0.5, 0.5], ["Pt", "2i", 0.2173, 0.2725, 0.2502], ["F", "2i", 0.053, 0.357, 0.8754], ["F", "2i", 0.1521, 0.7593, 0.6253], ["F", "2i", 0.1944, 0.5432, 0.3732], ["F", "2i", 0.2517, -0.0118, 0.1264], ["F", "2i", 0.4204, 0.7032, 0.8703], ["F", "2i", 0.4905, 0.9057, 0.3727]], "relaxed_in": "r²SCAN", "starting_structure": "a measured one from the Crystallography Open Database", "slab": {"atoms": 80, "thickness_A": 18.0, "surface_cell": {"a": 4.93, "b": 10.9, "gamma": 89.6}}}, "ground_state": {"method": "r²SCAN", "program": "dft", "energy_above_hull_meV_per_atom": 0, "magnetic_order": "ferromagnetic", "kind_of_order_is_decided_in_this_method": false}, "notes_on_the_results": {"notes": ["The slab, or the cell that it's set against, may not have kept the crystal's state of spins and orbitals, since the slab has under a quarter of that cell's gap. So its figures are unreliable, and none is given as a value.", "The remaining notes are on the crystal's structure and ground state.", "The magnetic order is undecided, since the lowest states are too close to rank with confidence.", "Without a U, the gap in r²SCAN of a compound with moments on an open d shell can be several times too narrow."], "on_the_method": {"known_error": "None applies, since it gives no value."}}, "run_times": {"this_property": ["The learned potential PET-OMat, first guess at the structure, which DFT may not use (16 atoms): 16 s on 4 vCPUs (Intel Xeon).", "The learned potential PET-OMat, screening and relaxations of candidate slabs, 4 runs: from 80 s (at most 96 atoms, 1 face) to 9.0 min (at most 96 atoms, 13 faces) on 16 vCPUs (Intel Xeon), summing to 19 min.", "r²SCAN relaxation in a fixed cell, 9 runs (spin-polarised, cell with vacuum): from 79 s (48 atoms, 15 k-points, 6 steps) to 23 min (160 atoms, 16 k-points, 10 steps) on 16 vCPUs (AMD EPYC), summing to 52 min.", "r²SCAN single point, 16 runs (spin-polarised): from 18 s (16 atoms, 144 k-points) to 23 min (160 atoms, 36 k-points, cell with vacuum) on 16 vCPUs (AMD EPYC), summing to 74 min.", "r²SCAN single point with band energies, 5 runs (spin-polarised): from 11 s (16 atoms, 60 k-points, bands at 1 k-point) to 27 min (160 atoms, 36 k-points, bands at 14 k-points, cell with vacuum) on 16 vCPUs (AMD EPYC), summing to 39 min.", "HSE06 single point with band energies (16 atoms, 60 k-points, bands at 9 k-points, spin-polarised): 63 s on 16 vCPUs (AMD EPYC).", "HSE06 single point, 2 runs (48 atoms, 10 k-points, spin-polarised, cell with vacuum): 6.0 to 6.5 min each on 16 vCPUs (AMD EPYC).", "HSE06 single point (96 atoms, 9 k-points, spin-polarised, cell with vacuum): 15 min on 32 vCPUs (AMD EPYC).", "Together these used 61 vCPU-hours.", "These runs were for 4 cuts of its faces together."]}}